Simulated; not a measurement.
{"material": "A free film of monoclinic (P2₁/c) Hf0.5Zr0.5O2 with (-111) faces, 6 layers of cations thick, at its crystal's own lattice, bare, doped with 1 × (2 Nd for Hf and 1 O vacancy) in the cell", "series": ["A free film of monoclinic (P2₁/c) Hf0.5Zr0.5O2 with (-111) faces, 6 layers of cations thick, at its crystal's own lattice, bare, doped with 1 × (a dopant's neutral group) in the cell. What changes is the dopant.", "A free film of a compound in the phase monoclinic (P2₁/c) with (-111) faces, 6 layers of cations thick, at its crystal's own lattice, bare, doped with 1 × (2 Nd for the host's cation and 1 O vacancy) in the cell. What changes is the compound.", "A free film of Hf0.5Zr0.5O2, 6 layers of cations thick, with 4 in each, at its crystal's own lattice, doped with 1 × (2 Nd for Hf and 1 O vacancy) in the cell. What changes is the phase and its face."], "method": "Plane-wave PAW DFT in VASP 6.6.1, with static nuclei and a 600 eV cutoff, on a neutral periodic film of Zr12Hf10Nd2O47 with 14 Å of vacuum and a dipole correction. It was cut from the crystal's r²SCAN+rVV10 structure (indexed on a cell of 5.107, 5.209 and 5.268 Å at 90.0°, 99.2° and 90.0°), with a face of 6.726 × 7.295 Å at 63.6°. Hf and Zr fill alternate planes, which cross the film. The 4f shell of Nd is held in the core. Energies are on a 1×2 k-mesh that is shifted off Γ. Levels are on a 2×2 one with Γ, which can miss a band's edge, and so are HSE06's energies, as differences from r²SCAN+rVV10's. One-shot HSE06 is HSE06's energy and levels on r²SCAN+rVV10's orbitals, without self-consistency. There is no vibrational energy, substrate or electrode. The cell has 24 cation sites, 4 in each layer, so the dopants aren't dilute. At each depth the learned potential PET-MAD, with an electrostatic term of ours, searched their sites and surroundings, from the undoped film's r²SCAN+rVV10 structure. The dopants stay in the named layers of cations, or for an anion beside them, and anything that only balances their charge may lie about a layer further. The middle is only 2 layers under a face's, so it isn't the bulk. It is both central layers, which dopants may share, so the sign of the vacuum's step there can depend on which the search took. A dopant may also take a Zr's place, and that Zr then takes a nearby Hf's in its layer. r²SCAN+rVV10 relaxed the lowest few, with every atom free and steps from PET-MAD, and the other functionals' values are single points on the lowest that keeps the phase, or failing that the lowest. For the solution energy the undoped film takes up 2 cations of hexagonal Nd2O3 and gives off 2 cations of monoclinic HfO2. By our own mark, a doped film keeps its phase if the bonds of the half of its cations that lie furthest from the dopants are, as vectors, within 0.16 Å of the undoped film's on average.", "known_errors": ["r²SCAN+rVV10's segregation energies, against 4 estimated from annealed surfaces (Y in ZrO2 and Al2O3, Ca in MgO and Mg in Al2O3): 143% off on average (our mark is 50%), and 3 are too large in size; 4 of 4 have the right sign. This missed our marks. Their trends across dopants, and the solution energies, are unchecked.", "The crystals' ionisation energies in HSE06, one-shot or self-consistent, against 9 from photoemission on oxides and GaN: 7% off on average (our mark is 10%), and 3 are too large in size; the changes between them are 71% off (mark 50%), and 24 of 27 go the right way. This missed our marks.", "A search with twice the effort, from another seed, found a lower form, by over 0.05 eV a cell, in 3 of 35 of the dopants' depths that keep their phase. The largest gain was 1.05 eV a cell, or 70% of their mean solution energy.", "In PBEsol, Quantum ESPRESSO's energies for each area differ from VASP's by 1.1% on average, in 82 of our bare films.", "On average over the 306 of our bare Hf0.5Zr0.5O2 films that had both, one-shot HSE06 differs from self-consistent HSE06 by 0.2% in the energy for each area, +0.05 eV (+0.6%) in the ionisation energy and +0.13 eV (+2.4%) in the gap.", "A dopant's own empty level may be further off. One-shot gaps are wider than self-consistent ones by 10% in TiO2, 32% in CeO2, and within 5% of them in our other compounds that had both.", "A doped film often has several nearly tied forms, and which is lowest can change the vacuum's step by 1 eV, or as much as its whole size."], "doubts": ["Some of these results are doubtful; see the notes after them."], "thickness_at_the_crystal's_density_nm": 1.89, "segregation_energy_eV_per_Nd": {"about": "The film's energy with the dopants there, over that with them in its middle.", "in the top layer": {"r²SCAN+rVV10": -1.334, "r²SCAN": -1.311, "PBEsol": -1.257, "LDA": -1.29, "one-shot HSE06": -1.3, "methods_agree_on_the_sign": "yes"}, "in the second layer": {"r²SCAN+rVV10": -0.462, "r²SCAN": -0.412, "PBEsol": -0.447, "LDA": -0.554, "one-shot HSE06": -0.436, "methods_agree_on_the_sign": "yes"}}, "about_the_edges": "Against the vacuum beside each face. The film's own edges are its last filled and first empty levels, wherever in the film they lie.", "the_undoped_film's_own_edges_eV": {"r²SCAN+rVV10": {"top": {"ionisation_energy": 6.82, "electron_affinity": 2.87}, "bottom": {"ionisation_energy": 6.84, "electron_affinity": 2.89}, "gap": 3.95}, "one-shot HSE06": {"top": {"ionisation_energy": 7.57, "electron_affinity": 2.43}, "bottom": {"ionisation_energy": 7.59, "electron_affinity": 2.44}, "gap": 5.15}}, "about_the_sites": "Coordinations are Hoppe's effective ones, with their weighted bond lengths, and charges are Bader's. A vacancy's place is the undoped film's O site that is left over when the others are paired with the doped film's anions. Those often move so that two or more sites share the vacancy, and another of them, a few Å away, could then as well have been given.", "with_the_dopants": {"in the top layer": {"search": "PET-MAD relaxed 802 starts, of which 0 left the phase, and r²SCAN+rVV10 relaxed 1. Of PET-MAD's starts, 6 came from the forms that like dopants or hosts take.", "r²SCAN+rVV10_change_in_the_bonds_far_from_them_A": 0.01, "that_change_in_each_layer_from_the_top_A": [0.52, 0.08, 0.02, 0.01, 0.0, 0.0], "solution_energy_eV_per_Nd": {"r²SCAN+rVV10": -0.469, "r²SCAN": -0.453, "PBEsol": -0.476, "LDA": -0.551, "one-shot HSE06": -0.537, "methods_agree_on_the_sign": "yes"}, "change_from_the_undoped_film_in_the_top's_vacuum_over_the_bottom's_eV": {"r²SCAN+rVV10": -1.36, "r²SCAN": -1.36, "PBEsol": -1.32, "LDA": -1.32}, "the_film's_own_edges_eV": {"r²SCAN+rVV10": {"top": {"ionisation_energy": 5.46, "electron_affinity": 1.62}, "bottom": {"ionisation_energy": 6.83, "electron_affinity": 2.99}, "gap": 3.84}, "one-shot HSE06": {"top": {"ionisation_energy": 6.21, "electron_affinity": 1.38}, "bottom": {"ionisation_energy": 7.59, "electron_affinity": 2.76}, "gap": 4.83}}, "r²SCAN+rVV10_sites": [{"what": "Nd", "depth_under_the_top_layer_A": -0.28, "coordination": 5.9, "bond_A": 2.357, "bader_charge_e": 2.15}, {"what": "Nd", "depth_under_the_top_layer_A": -0.47, "distances_to_those_before_A": [3.59], "coordination": 5.0, "bond_A": 2.301, "bader_charge_e": 2.14}, {"what": "O vacancy", "depth_under_the_top_layer_A": -1.14, "distances_to_those_before_A": [3.69, 2.02]}]}, "in the second layer": {"search": "PET-MAD relaxed 872 starts, of which 1 left the phase, and r²SCAN+rVV10 relaxed 2. Of PET-MAD's starts, 9 came from the forms that like dopants or hosts take. The others ended +0.34 eV from this one.", "r²SCAN+rVV10_change_in_the_bonds_far_from_them_A": 0.06, "that_change_in_each_layer_from_the_top_A": [0.8, 0.59, 0.22, 0.1, 0.05, 0.03], "solution_energy_eV_per_Nd": {"r²SCAN+rVV10": 0.403, "r²SCAN": 0.446, "PBEsol": 0.334, "LDA": 0.185, "one-shot HSE06": 0.327, "methods_agree_on_the_sign": "yes"}, "change_from_the_undoped_film_in_the_top's_vacuum_over_the_bottom's_eV": {"r²SCAN+rVV10": -0.15, "r²SCAN": -0.15, "PBEsol": -0.17, "LDA": -0.16}, "the_film's_own_edges_eV": {"r²SCAN+rVV10": {"top": {"ionisation_energy": 6.65, "electron_affinity": 2.61}, "bottom": {"ionisation_energy": 6.82, "electron_affinity": 2.77}, "gap": 4.04}, "one-shot HSE06": {"top": {"ionisation_energy": 7.41, "electron_affinity": 2.16}, "bottom": {"ionisation_energy": 7.57, "electron_affinity": 2.32}, "gap": 5.25}}, "r²SCAN+rVV10_sites": [{"what": "Nd", "depth_under_the_top_layer_A": 2.98, "coordination": 7.4, "bond_A": 2.372, "bader_charge_e": 2.15}, {"what": "Nd", "depth_under_the_top_layer_A": 3.12, "distances_to_those_before_A": [3.66], "coordination": 7.1, "bond_A": 2.367, "bader_charge_e": 2.16}, {"what": "O vacancy", "depth_under_the_top_layer_A": -0.37, "distances_to_those_before_A": [4.9, 4.6]}]}, "in the middle": {"search": "PET-MAD relaxed 805 starts, of which 17 left the phase, and r²SCAN+rVV10 relaxed 3. Of PET-MAD's starts, 9 came from the forms that like dopants or hosts take. The others ended +0.08 and +0.11 eV from this one.", "r²SCAN+rVV10_change_in_the_bonds_far_from_them_A": 0.11, "that_change_in_each_layer_from_the_top_A": [0.13, 0.17, 0.41, 0.49, 0.08, 0.04], "solution_energy_eV_per_Nd": {"r²SCAN+rVV10": 0.865, "r²SCAN": 0.858, "PBEsol": 0.781, "LDA": 0.739, "one-shot HSE06": 0.763, "methods_agree_on_the_sign": "yes"}, "change_from_the_undoped_film_in_the_top's_vacuum_over_the_bottom's_eV": {"r²SCAN+rVV10": -0.36, "r²SCAN": -0.36, "PBEsol": -0.32, "LDA": -0.33}, "the_film's_own_edges_eV": {"r²SCAN+rVV10": {"top": {"ionisation_energy": 6.43, "electron_affinity": 2.93}, "bottom": {"ionisation_energy": 6.8, "electron_affinity": 3.31}, "gap": 3.5}, "one-shot HSE06": {"top": {"ionisation_energy": 7.18, "electron_affinity": 2.53}, "bottom": {"ionisation_energy": 7.56, "electron_affinity": 2.91}, "gap": 4.65}}, "r²SCAN+rVV10_sites": [{"what": "Nd", "depth_under_the_top_layer_A": 9.71, "coordination": 7.3, "bond_A": 2.397, "bader_charge_e": 2.17}, {"what": "Nd", "depth_under_the_top_layer_A": 6.47, "distances_to_those_before_A": [3.83], "coordination": 7.2, "bond_A": 2.378, "bader_charge_e": 2.17}, {"what": "O vacancy", "depth_under_the_top_layer_A": 8.3, "distances_to_those_before_A": [1.95, 3.68]}]}}, "r²SCAN+rVV10_structure_with_the_dopants_in_the_top_layer": {"cell_A": [[6.726, 0.0, 0.0], [3.239, 6.537, 0.0], [0.0, 0.0, 32.1]], "fractional_positions": {"O": "0.3321 0.4870 0.7819; 0.8236 0.9682 0.7781; 0.0999 0.1735 0.7721; 0.8113 0.5690 0.7614; 0.4779 0.1680 0.7251; 0.0479 0.6980 0.7172; 0.4426 0.7922 0.7121; 0.7922 0.2310 0.6897; 0.1424 0.3560 0.6774; 0.7099 0.8801 0.6674; 0.3928 0.5222 0.6547; 0.1197 0.8983 0.6439; 0.7932 0.5487 0.6284; 0.3541 0.0729 0.6236; 0.7132 0.1901 0.6108; 0.0965 0.5935 0.5886; 0.4533 0.7215 0.5786; 0.0092 0.2462 0.5717; 0.6971 0.8912 0.5580; 0.4198 0.2664 0.5438; 0.0980 0.9161 0.5305; 0.6602 0.4392 0.5242; 0.0137 0.5620 0.5120; 0.4005 0.9607 0.4918; 0.7583 0.0883 0.4801; 0.3145 0.6136 0.4731; 0.0009 0.2588 0.4594; 0.7237 0.6329 0.4451; 0.4026 0.2833 0.4324; 0.9643 0.8062 0.4261; 0.3188 0.9296 0.4140; 0.7023 0.3300 0.3930; 0.0650 0.4539 0.3820; 0.6175 0.9823 0.3751; 0.3081 0.6245 0.3618; 0.0286 0.0021 0.3473; 0.7107 0.6515 0.3340; 0.2687 0.1754 0.3273; 0.6243 0.2870 0.3151; 0.0175 0.6930 0.2955; 0.3693 0.8281 0.2848; 0.9211 0.3542 0.2785; 0.6032 0.9951 0.2553; 0.3351 0.3557 0.2448; 0.0271 0.0284 0.2351; 0.5676 0.5380 0.2319; 0.9427 0.6678 0.2181", "Nd": "0.1977 0.8320 0.7656; 0.7029 0.3061 0.7596", "Zr": "0.1575 0.3878 0.7452; 0.7125 0.8443 0.7330; 0.0381 0.6592 0.6502; 0.9886 0.2116 0.6396; 0.3385 0.0296 0.5542; 0.2987 0.5795 0.5399; 0.6437 0.3957 0.4554; 0.6009 0.9455 0.4422; 0.9478 0.7651 0.3573; 0.9046 0.3170 0.3442; 0.2459 0.1319 0.2625; 0.1975 0.6823 0.2449", "Hf": "0.5109 0.2153 0.6605; 0.4696 0.7642 0.6477; 0.8128 0.5810 0.5617; 0.7730 0.1310 0.5485; 0.1186 0.9488 0.4635; 0.0766 0.4992 0.4502; 0.4221 0.3157 0.3659; 0.3854 0.8616 0.3513; 0.7336 0.6816 0.2632; 0.6863 0.2402 0.2543"}}, "notes_on_the_results": {"doubts": ["With the dopants in the second layer, the O vacancy has ended at or partly at the top face, so the values there include its own segregation."]}, "run_times": ["a crystal's r²SCAN+rVV10 relaxation in VASP, with steps from PET-MAD, 2 runs (12 atoms): 255 to 473 s each on 16 vCPUs (AMD EPYC).", "a search of the faces with the learned potential PET-MAD, 2 runs (72 atoms): 281 to 416 s each on 16 vCPUs (AMD EPYC, Intel Xeon).", "a film's r²SCAN+rVV10 relaxation in VASP, with steps from PET-MAD, 7 runs (71 to 72 atoms): 932 to 2,323 s each on 16 vCPUs (AMD EPYC, Intel Xeon).", "a search of the dopants' sites with the learned potential PET-MAD, 12 runs (71 atoms): 241 to 634 s each on 32 vCPUs (AMD EPYC, Intel Xeon).", "a search of the dopants' sites with the learned potential PET-MAD, 5 runs (71 atoms): 26 to 140 s each on 8 vCPUs (AMD EPYC, Intel Xeon).", "a film's single points in VASP, in r²SCAN+rVV10, r²SCAN, PBEsol and the LDA, with Bader's charges by critic2, 4 runs (71 to 72 atoms): 1,475 to 1,954 s each on 16 vCPUs (AMD EPYC, Intel Xeon).", "a film's one-shot HSE06 single point in VASP, after one in r²SCAN+rVV10, 4 runs (71 to 72 atoms): 952 to 1,263 s each on 32 vCPUs (AMD EPYC, Intel Xeon).", "a crystal's single points in VASP, in r²SCAN+rVV10, r²SCAN, PBEsol and the LDA, with Bader's charges by critic2, 2 runs (5 to 12 atoms): 89 to 233 s each on 8 vCPUs (AMD EPYC).", "a crystal's one-shot HSE06 single point in VASP, after one in r²SCAN+rVV10, 3 runs (5 to 12 atoms): 54 to 269 s each on 8 vCPUs (AMD EPYC).", "a crystal's r²SCAN+rVV10 relaxation in VASP, with steps from PET-MAD (5 atoms): 235 s on 8 vCPUs (AMD EPYC).", "a crystal's single points in VASP, in r²SCAN+rVV10, r²SCAN, PBEsol and the LDA, with Bader's charges by critic2 (12 atoms): 176 s on 16 vCPUs (AMD EPYC)."]}